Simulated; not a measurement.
{"material": "amorphous SiO₂/largely crystalline HfO₂ with an oxide layer of 50% Nb and 50% Tm", "family": "dipole layers between amorphous silica and largely crystalline hafnia", "design": {"dopant": "Tm", "codopant": "Nb", "share": 50}, "added_cations_1e14_per_cm2": {"Nb": 3.63, "Tm": 3.63}, "method": "Learned potentials made this structure. NEP89 quenched the two films, and PET-MAD relaxed them, and then, with every mass set to 25 u, melted the middle of the stack at 5000 K, held it at 3200 K for 4.5 ps, cooled it to 1400 K in 9 ps and then to 100 K, and relaxed it. r²SCAN in our DFT code at 500 eV (PAW, Γ point, dipole correction) then relaxed it for up to 12 steps, towards 0.12 eV/Å. Atoms tagged 0 stayed where the potentials put them, and those tagged 2 moved as one body. The undoped stacks' and crystalline oxides' values were calculated beforehand in our DFT code, with the same PAW files. A threshold shift is the vacuum step of a blank, which is the same stack with a layer of HfO₂, less this stack's. The learned potential is poor for open 4f shells, so it melted Lu in place of Tm, and only the DFT relaxation tells the two apart. There Tm is trivalent, with its 4f electrons held in the core, so their levels are left out of the gap.", "check_against_measurements": "This method missed its check: for six elements, differences between mean shifts were 0.32 V off, where 0.25 was allowed and predicting no change gives 0.44. That supports a large change's direction, and not its size. The other quantities are unchecked. No measured shift was compared for Nb. No measured shift was compared for Tm.", "limits": "There is no silicon channel, gate metal or fixed charge, and the layer was put at the interface by hand. The potentials have no explicit long-range electrostatics. PET-MAD's energies favour large dipoles more than r²SCAN's do, so it probably exaggerates differences between layers. The slab's free faces can set its gap. The melt's height is fixed by an assumed volume for each oxide, which the added thickness mostly repeats.", "note": "This is one small glass. Its step scatters from glass to glass by 0.6 to 1.2 V, depending on the layer, so only the mean of many is a prediction. A state's shares are as our DFT code divides it among the atoms, and another division would give other shares.", "caution": "Some of these results are doubtful; see the notes after them.", "zero_of_the_shifts": "The blank only adds HfO₂ to HfO₂, which should shift nothing, yet its vacuum step lies 0.26 ± 0.05 V from that of the stack with no layer, for an unknown cause. So the zero of these shifts is unsure by about that much, and those from the blank were mostly more negative than the measured ones. This layer's mean shift is negative from the blank and positive from the stack with no layer, so the calculation doesn't show which way it moves a threshold.", "threshold_shift_of_all_cells_V": {"mean": -0.153, "standard_error": 0.073, "cells": 128, "mean_from_the_stack_with_no_layer": 0.112}, "r2SCAN": {"vacuum_step_hafnia_less_silica_eV": -0.681, "slab_gap_eV": 3.285, "highest_filled_state_shares": {"Si": 0.0, "O": 0.95, "Hf": 0.05, "Tm": 0.0, "Nb": 0.0}, "lowest_empty_state_shares": {"Si": 0.0, "O": 0.32, "Hf": 0.06, "Tm": 0.0, "Nb": 0.62}, "threshold_shift_V": -0.559, "largest_force_left_eV_per_angstrom": 0.096, "dopants": {"Nb": {"effective_coordination_number": 5.0, "oxygen_bond_angstrom": 1.955, "share_of_its_oxygens_on_Si": 0.38, "share_of_its_oxygens_on_Hf": 0.52}, "Tm": {"effective_coordination_number": 5.0, "oxygen_bond_angstrom": 2.194, "share_of_its_oxygens_on_Si": 0.55, "share_of_its_oxygens_on_Hf": 0.65}}, "Si_O_Si_bridges": 37, "oxygens_on_one_Si": 22, "O_O_bonds": 0}, "structure_from_the_learned_potentials": {"cell_angstrom": [10.5, 10.5, 29.0], "elements": "Si Si O O O O Si Si O Si Si Si O O Si O O O O O Si Si Si O Si Si O O Si Si O Si O O O O O Si Si O O O O O O O O O O O Si O Si O O O Si O O O Si O O O O O O O O Si Si O O O O O Hf Hf Hf O O O Hf O O O O O Hf O Hf O Hf O O O O Hf O O Hf O Hf Hf Hf O O Hf Hf O Hf O O O O O Hf O O O O O Hf Hf Hf O Hf O Hf O O O O O O Hf O O O O O Hf O Hf Tm O O O O Nb O Tm O O O Nb Tm O Nb O O Tm O O O Nb O O", "tags": "111011101000100000101010100111110001000011100110010010100101111001100101112111111212122221212121122212221112112222121112212121122211112222221121111111111111111111111111", "positions_angstrom": [[3.189, 8.712, 14.985], [8.027, 1.08, 9.005], [2.072, 5.754, 9.412], [2.651, 1.291, 7.015], [3.46, 0.678, 18.349], [7.967, 4.629, 12.36], [8.649, 8.03, 13.69], [8.625, 1.405, 5.905], [4.33, 5.337, 14.443], [2.862, 2.906, 6.945], [1.826, 6.92, 8.298], [10.411, 3.842, 5.856], [1.607, 4.817, 14.927], [6.499, 3.457, 7.179], [7.624, 4.631, 7.223], [4.256, 3.054, 6.024], [7.015, 5.874, 6.399], [8.949, 10.359, 5.483], [4.486, 1.055, 12.799], [7.37, 8.236, 5.357], [9.466, 5.401, 12.207], [3.783, 0.12, 7.052], [1.798, 4.161, 9.254], [3.461, 9.398, 6.021], [6.631, 8.268, 11.552], [7.291, 8.768, 8.563], [8.755, 1.414, 7.549], [6.085, 6.14, 17.052], [8.274, 4.027, 15.799], [9.304, 4.571, 9.573], [9.525, 5.801, 10.616], [4.281, 2.534, 13.513], [2.096, 7.242, 5.152], [6.136, 8.044, 7.673], [7.091, 1.838, 5.419], [2.695, 2.823, 13.375], [9.135, 4.276, 6.768], [0.604, 6.722, 5.639], [6.324, 7.329, 6.21], [3.176, 3.6, 8.404], [3.114, 9.501, 13.506], [0.16, 4.38, 12.501], [9.19, 3.211, 10.514], [7.843, 4.937, 8.787], [9.776, 2.42, 5.274], [7.227, 8.145, 10.034], [1.706, 8.346, 9.131], [1.421, 3.504, 6.439], [3.222, 7.095, 7.475], [0.196, 4.223, 8.755], [3.409, 7.758, 5.997], [8.639, 8.682, 7.604], [2.876, 5.771, 15.061], [4.869, 7.239, 5.488], [3.078, 9.826, 11.04], [10.0, 7.893, 5.374], [8.78, 8.806, 5.956], [0.577, 1.068, 12.287], [7.026, 10.352, 8.811], [5.505, 3.38, 12.578], [4.098, 10.079, 12.277], [3.803, 3.644, 18.036], [1.403, 0.45, 9.539], [5.224, 0.85, 6.828], [3.758, 9.966, 8.513], [8.552, 5.334, 16.73], [1.625, 3.078, 10.446], [0.204, 5.249, 5.019], [0.657, 6.54, 7.257], [2.496, 9.727, 9.534], [5.748, 2.313, 6.307], [9.277, 0.708, 9.975], [9.5, 6.742, 13.116], [6.269, 2.561, 20.316], [7.978, 2.43, 23.976], [6.184, 3.929, 18.168], [10.217, 4.174, 19.9], [2.271, 2.352, 18.703], [4.816, 7.727, 19.753], [0.984, 0.744, 18.28], [1.067, 9.462, 20.267], [2.728, 5.935, 23.969], [6.359, 7.97, 16.214], [10.42, 2.433, 23.919], [3.343, 5.624, 16.609], [7.98, 5.929, 23.971], [2.721, 9.434, 23.973], [10.373, 7.686, 21.962], [9.124, 7.682, 23.548], [0.252, 1.409, 15.031], [6.537, 9.43, 22.448], [9.014, 9.429, 20.023], [9.125, 0.679, 23.551], [9.599, 9.177, 14.391], [7.651, 4.177, 22.159], [7.548, 9.577, 16.48], [8.567, 4.1, 18.75], [3.872, 0.682, 23.549], [5.124, 0.68, 21.964], [7.653, 0.678, 22.162], [7.607, 2.326, 18.688], [5.124, 7.68, 21.962], [3.872, 7.683, 23.546], [3.874, 4.182, 23.55], [5.0, 4.325, 16.362], [6.26, 9.43, 20.356], [7.895, 1.664, 12.662], [1.288, 5.935, 22.442], [0.786, 3.294, 14.023], [3.756, 2.506, 20.193], [6.538, 5.929, 22.447], [7.652, 7.682, 22.16], [5.124, 4.181, 21.965], [10.375, 0.682, 21.963], [5.825, 8.437, 18.156], [10.42, 5.934, 23.916], [10.086, 7.673, 19.824], [1.069, 2.379, 20.344], [9.029, 5.965, 19.986], [2.402, 7.686, 22.154], [2.403, 0.685, 22.157], [3.854, 5.676, 19.828], [6.537, 2.428, 22.449], [2.248, 9.443, 18.548], [1.285, 9.435, 22.443], [0.808, 7.796, 18.267], [4.836, 0.632, 19.878], [10.416, 9.435, 23.918], [1.288, 2.434, 22.445], [2.726, 2.434, 23.974], [9.054, 2.272, 20.132], [1.043, 4.02, 18.357], [3.363, 7.767, 18.343], [3.709, 9.429, 20.119], [5.162, 9.43, 23.916], [9.125, 4.179, 23.546], [5.168, 2.43, 23.922], [5.17, 5.934, 23.922], [7.973, 9.431, 23.981], [2.402, 4.184, 22.159], [0.995, 5.933, 20.307], [7.488, 9.544, 18.637], [10.374, 4.18, 21.96], [10.192, 0.629, 19.84], [0.917, 10.233, 14.082], [6.28, 0.751, 18.481], [4.64, 2.746, 15.099], [6.309, 5.881, 20.01], [2.5, 7.279, 14.634], [4.886, 4.071, 19.721], [7.449, 7.336, 14.59], [6.186, 5.459, 13.411], [7.913, 8.745, 12.439], [8.309, 7.591, 18.312], [5.479, 9.395, 11.841], [0.34, 1.621, 10.592], [8.916, 0.683, 15.986], [4.725, 8.572, 15.368], [7.281, 2.865, 11.624], [2.155, 9.554, 15.884], [9.443, 3.77, 14.765], [2.159, 5.989, 18.41], [6.005, 6.872, 11.967], [6.791, 4.338, 15.186], [8.051, 2.561, 16.585], [7.662, 5.774, 18.424], [7.047, 2.112, 9.86], [8.844, 0.644, 18.148]]}, "structure_after_r2SCAN": {"cell_angstrom": [10.5, 10.5, 29.0], "elements": "Si Si O O O O Si Si O Si Si Si O O Si O O O O O Si Si Si O Si Si O O Si Si O Si O O O O O Si Si O O O O O O O O O O O Si O Si O O O Si O O O Si O O O O O O O O Si Si O O O O O Hf Hf Hf O O O Hf O O O O O Hf O Hf O Hf O O O O Hf O O Hf O Hf Hf Hf O O Hf Hf O Hf O O O O O Hf O O O O O Hf Hf Hf O Hf O Hf O O O O O O Hf O O O O O Hf O Hf Tm O O O O Nb O Tm O O O Nb Tm O Nb O O Tm O O O Nb O O", "tags": "111011101000100000101010100111110001000011100110010010100101111001100101112111111212122221212121122212221112112222121112212121122211112222221121111111111111111111111111", "positions_angstrom": [[3.446, 8.36, 14.897], [8.069, 1.048, 9.006], [2.075, 5.75, 9.406], [2.651, 1.291, 7.015], [3.873, 0.274, 18.28], [8.191, 4.444, 12.38], [8.873, 7.807, 13.63], [8.625, 1.405, 5.905], [4.578, 5.022, 14.354], [2.862, 2.906, 6.945], [1.826, 6.92, 8.298], [10.411, 3.842, 5.856], [1.848, 4.463, 14.811], [6.499, 3.457, 7.179], [7.624, 4.631, 7.223], [4.256, 3.054, 6.024], [7.015, 5.874, 6.399], [8.949, 10.359, 5.483], [4.751, 0.786, 12.793], [7.37, 8.236, 5.357], [9.677, 5.207, 12.178], [3.783, 0.12, 7.052], [1.798, 4.162, 9.226], [3.461, 9.398, 6.021], [6.823, 8.059, 11.496], [7.291, 8.768, 8.563], [8.755, 1.414, 7.549], [6.386, 5.789, 16.961], [8.52, 3.643, 15.69], [9.333, 4.531, 9.519], [9.629, 5.695, 10.609], [4.509, 2.277, 13.475], [2.096, 7.242, 5.152], [6.136, 8.044, 7.673], [7.091, 1.838, 5.419], [2.935, 2.536, 13.25], [9.135, 4.276, 6.768], [0.604, 6.722, 5.639], [6.324, 7.329, 6.21], [3.176, 3.6, 8.404], [3.39, 9.176, 13.434], [0.36, 4.168, 12.429], [9.264, 3.133, 10.399], [7.843, 4.937, 8.787], [9.776, 2.42, 5.274], [7.394, 8.059, 9.977], [1.714, 8.335, 9.139], [1.421, 3.504, 6.439], [3.222, 7.095, 7.475], [0.221, 4.231, 8.677], [3.409, 7.758, 5.997], [8.639, 8.682, 7.604], [3.115, 5.413, 14.966], [4.869, 7.239, 5.488], [3.168, 9.734, 11.045], [10.0, 7.893, 5.374], [8.78, 8.806, 5.956], [0.666, 1.074, 12.305], [7.026, 10.352, 8.811], [5.692, 3.157, 12.56], [4.295, 9.856, 12.216], [4.164, 3.312, 17.995], [1.45, 0.411, 9.592], [5.224, 0.85, 6.828], [3.758, 9.966, 8.513], [8.838, 4.954, 16.606], [1.62, 3.038, 10.373], [0.204, 5.249, 5.019], [0.657, 6.54, 7.257], [2.533, 9.694, 9.554], [5.748, 2.313, 6.307], [9.328, 0.628, 9.944], [9.774, 6.558, 13.07], [6.68, 2.197, 20.24], [8.401, 2.028, 23.9], [6.556, 3.573, 18.1], [10.61, 3.764, 19.826], [2.671, 1.95, 18.628], [5.216, 7.332, 19.706], [1.391, 0.333, 18.22], [1.469, 9.06, 20.202], [3.151, 5.533, 23.894], [6.621, 7.639, 16.179], [10.843, 2.031, 23.843], [3.594, 5.246, 16.508], [8.403, 5.527, 23.896], [3.145, 9.032, 23.898], [10.797, 7.284, 21.887], [9.548, 7.28, 23.473], [0.587, 1.084, 14.995], [6.961, 9.028, 22.373], [9.423, 9.038, 19.943], [9.549, 0.277, 23.475], [9.826, 8.966, 14.313], [8.074, 3.775, 22.084], [7.883, 9.19, 16.429], [9.003, 3.708, 18.614], [4.295, 0.279, 23.473], [5.547, 0.278, 21.889], [8.076, 0.276, 22.087], [7.992, 1.958, 18.618], [5.548, 7.277, 21.886], [4.295, 7.281, 23.47], [4.297, 3.78, 23.475], [5.293, 4.002, 16.313], [6.672, 9.03, 20.287], [8.104, 1.465, 12.52], [1.712, 5.533, 22.367], [1.003, 2.958, 13.884], [4.163, 2.106, 20.118], [6.961, 5.527, 22.372], [8.075, 7.279, 22.085], [5.547, 3.778, 21.89], [10.798, 0.279, 21.888], [6.206, 8.07, 18.113], [10.844, 5.532, 23.84], [10.481, 7.27, 19.759], [1.483, 1.967, 20.269], [9.421, 5.552, 19.902], [2.825, 7.283, 22.079], [2.826, 0.282, 22.082], [4.259, 5.286, 19.808], [6.96, 2.025, 22.373], [2.65, 9.04, 18.507], [1.709, 9.032, 22.368], [1.208, 7.393, 18.213], [5.238, 0.228, 19.809], [10.839, 9.032, 23.843], [1.712, 2.031, 22.37], [3.15, 2.032, 23.899], [9.452, 1.887, 20.06], [1.433, 3.604, 18.294], [3.765, 7.364, 18.295], [4.11, 9.032, 20.064], [5.586, 9.028, 23.841], [9.548, 3.776, 23.471], [5.592, 2.028, 23.847], [5.594, 5.532, 23.846], [8.396, 9.028, 23.906], [2.826, 3.781, 22.084], [1.383, 5.529, 20.242], [7.895, 9.158, 18.57], [10.798, 3.777, 21.885], [10.595, 0.238, 19.767], [1.213, 9.962, 13.969], [6.686, 0.365, 18.435], [4.842, 2.435, 15.066], [6.724, 5.488, 19.931], [2.755, 6.931, 14.544], [5.285, 3.684, 19.672], [7.692, 7.045, 14.506], [6.444, 5.298, 13.422], [8.087, 8.536, 12.413], [8.705, 7.193, 18.24], [5.621, 9.138, 11.705], [0.361, 1.589, 10.594], [9.222, 0.325, 15.905], [4.973, 8.198, 15.319], [7.417, 2.732, 11.611], [2.418, 9.218, 15.779], [9.665, 3.361, 14.637], [2.553, 5.586, 18.378], [6.262, 6.633, 11.885], [7.043, 3.969, 15.088], [8.313, 2.193, 16.5], [8.061, 5.381, 18.347], [7.096, 2.091, 9.825], [9.233, 0.278, 18.064]]}, "notes_on_the_results": {"known_limit": "Where our DFT code holds a lanthanide's 4f shell in the core, it uses pslibrary's PAW files with an added f projector. That projector was set by agreement with VASP, so a repeat in VASP isn't wholly independent. "}, "run_times": ["melt and quench of 2 cells with the learned potential PET-MAD, 64 runs (168 atoms): 2,195 to 6,364 s each on 4 vCPUs (AMD EPYC, Intel Xeon).", "r²SCAN relaxation in our DFT code, 128 runs (168 atoms): 156 to 834 s each on 16 vCPUs (AMD EPYC, Intel Xeon).", "HSE06 single point in our DFT code, 4 runs (168 atoms): 662 to 961 s each on 16 vCPUs (AMD EPYC)."]}